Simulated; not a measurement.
{"formula": "Ti6WIn", "space_group": "R-3m", "property": "magnetic ground state among collinear orders", "method": {"name": "r²SCAN", "program": "dft", "known_error": "On metals with no moment on V to Ni or in an f shell in our tests, it told rightly whether a magnet has a net moment or is an antiferromagnet in 4 of 7, gave moments to 7 of 18 that have no magnetic order, and made weak magnets' moments several times too large. Its competing phases and elements may have used any of our builds. Put on one zero, their energies agreed within 0.13 meV per atom in nine of ten, but about one magnetic run in fifty ended in another state."}, "notes": ["The moments are spins alone, and a site's is that within a sphere whose radius is about 0.4 of its atom's shortest bond.", "A label such as Ti1 counts that element's sites, in the structure's order.", "The values with spin–orbit coupling rest on a further run, with no atom moved and the spins started along c. All the others leave it out.", "r²SCAN can give a metal moments that are too large, or that the real one lacks, and can choose the wrong order."], "caution": "Some of these results are doubtful; see the notes after them.", "structure": {"cell": {"a": 4.651, "c": 22.636}, "sites": [["Ti", "6c", 0, 0, 0.1165], ["Ti", "6c", 0, 0, 0.2485], ["Ti", "6c", 0, 0, 0.3674], ["W", "3a", 0, 0, 0], ["In", "3b", 0, 0, 0.5]], "relaxed_in": "r²SCAN", "starting_structure": "a calculated one from the Alexandria database"}, "values": {"magnetic_order": "antiferromagnetic", "kind_of_order_is_decided_in_this_method": true, "net_moment_μB_per_formula_unit": 0.0, "site_moments_μB": {"Ti1": [0.94, -0.94], "Ti2": [1.25, -1.25], "Ti3": [0.18, -0.18], "In": [0.08, -0.08]}, "with_spin_orbit": {"sizes_of_spin_moments_μB": {"Ti": {"from": 0.18, "to": 1.25}}}, "without_it_on_the_same_k_points": {"sizes_of_spin_moments_μB": {"Ti": {"from": 0.19, "to": 1.25}}}, "list_of_orders": [{"order": "the ground state's order (spins opposed in none of the Ti1–Ti2 pairs at 2.79 Å, none at 2.97 Å, none of the Ti2–Ti2 pairs at 4.66 Å and all at 4.69 Å)", "energy_meV_per_magnetic_atom": -7.5}, {"order": "parallel spins", "energy_meV_per_magnetic_atom": 0}, {"order": "spins opposed in none of the Ti1–Ti2 pairs at 2.79 Å, all at 2.97 Å, none of the Ti2–Ti2 pairs at 4.66 Å and none at 4.69 Å", "energy_meV_per_magnetic_atom": 43}]}, "ground_state": {"method": "r²SCAN", "program": "dft", "energy_above_hull_meV_per_atom": 14}, "notes_on_the_results": {"notes": ["By their coarse meshes of k-points, the list's energies can be several meV off.", "Spins are parallel out to 4.65 Å, and opposed in all of the Ti2–Ti2 pairs at 4.69 Å and in all of the Ti1–Ti1 pairs at 5.27 Å. That leaves out the Ti atoms with smaller moments.", "This is the lowest state found from 21 collinear starts. The list's distances and energies, per magnetic atom, are from rougher runs with fewer k-points, on the structure relaxed from parallel spins. With the two compared states relaxed and with the full k-points, this state lies 8.3 meV per magnetic atom below parallel spins. The list leaves out further states, from +46 up. The atoms that count as magnetic here are 2/3 of the Ti."]}}